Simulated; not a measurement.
{"formula": "MnPt7", "space_group": "Fm-3m", "property": "Raman spectrum", "method": {"name": "harmonic modes at Γ, from force constants by displacements in r²SCAN", "program": "The DFT code, with our own scripts for the modes and their symmetries", "known_error": "In our tests on 8 metals, half of 23 measured Raman lines were met within 2.1%, but three were 13 to 15% off."}, "notes": ["The magnetic order has less symmetry than the atoms, and the modes are averaged over its domains, so any splitting that it causes is left out.", "Scattering by magnons is left out.", "The k-points can move a metal's low modes far: in our tests a denser mesh raised one by half in one metal, and made a large imaginary one real in another.", "The values leave out spin–orbit coupling.", "The remaining notes are on the crystal's structure and ground state.", "r²SCAN can give a metal moments that are too large, or that the real one lacks, and can choose the wrong order."], "values": {"lines_allowed_by_symmetry": 0, "strongest_line_cm-1": null, "strongest_line_percent_of_area": null, "strongest_line_efficiency_1e-9_per_cm_per_sr": 0, "total_efficiency_1e-9_per_cm_per_sr": 0, "lines": [], "optical_modes_by_where_symmetry_allows_them": {"infrared": "4T1u", "neither Raman nor infrared": "A2u + Eu + 2T2u"}}, "structure": {"cell": {"a": 7.859}, "sites": [["Mn", "4a", 0, 0, 0], ["Pt", "4b", 0.5, 0.5, 0.5], ["Pt", "24d", 0, 0.25, 0.25]], "relaxed_in": "r²SCAN", "starting_structure": "a calculated one from the Open Quantum Materials Database"}, "ground_state": {"method": "r²SCAN", "program": "dft", "energy_above_hull_meV_per_atom": 0, "magnetic_order": "antiferromagnetic"}, "notes_on_the_results": {"notes": ["There is no first-order Raman line. Weaker scattering by pairs of phonons isn't calculated.", "A separate calculation of its harmonic spectrum, by frozen waves, found no imaginary mode at its own wavevectors."]}, "run_times": {"this_property": ["r²SCAN finite-difference Γ-point phonons with their ground state (16 atoms, 392 k-points, spin-polarised): 14 min on 16 vCPUs (AMD EPYC)."]}}